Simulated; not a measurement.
{"formula": "Sr2Pd3AgZn4", "space_group": "P-4m2", "property": "plasma frequency and Fermi velocity", "method": {"name": "r²SCAN", "program": "The DFT code and BoltzTraP2 26.3.1", "known_error": "In our tests on 28 metals, its plasma frequencies missed the measured ones by 13% in the median and were mostly too high, most of all in the magnets Fe and FeSn, at 1.7 and 2.6 times the measured."}, "notes": ["BoltzTraP2 interpolated the bands from 660 irreducible k-points. The sums over the Fermi surface are at 300 K, without spin–orbit coupling. The plasma frequency is Drude's, unscreened. All electrons are taken to have one mean free path λ, which isn't calculated. Correlations that make electrons heavier are left out."], "values": {"plasma_frequency_eV": 4.77, "rms_fermi_velocity_1e5_m_per_s": 6.93, "resistivity_times_mean_free_path_1e-16_ohm_m2": 15.7, "lowest_plasma_frequency_eV": 3.42, "highest_plasma_frequency_eV": 5.32, "resistivity_times_mean_free_path_along_best_axis_1e-16_ohm_m2": 12.9, "resistivity_times_mean_free_path_along_worst_axis_1e-16_ohm_m2": 27.2}, "structure": {"cell": {"a": 4.428, "c": 10.264}, "sites": [["Sr", "2g", 0, 0.5, 0.2518], ["Pd", "1a", 0, 0, 0], ["Pd", "2g", 0, 0.5, 0.6225], ["Ag", "1b", 0.5, 0.5, 0], ["Zn", "1c", 0.5, 0.5, 0.5], ["Zn", "1d", 0, 0, 0.5], ["Zn", "2g", 0, 0.5, 0.8685]], "relaxed_in": "r²SCAN", "starting_structure": "a calculated one from the Alexandria database"}, "ground_state": {"method": "r²SCAN", "program": "dft", "energy_above_hull_meV_per_atom": 36, "magnetic_order": "none"}, "notes_on_the_results": {"notes": ["The plasma frequency is 5.32 eV in the ab plane and 3.42 along c, with a root mean square of 4.77. On their own k-mesh, these sums have 0.36 states per eV and atom at the Fermi level.", "The resistivity times λ is 12.9 × 10⁻¹⁶ Ω m² in the ab plane and 27.2 along c, with a harmonic mean of 15.7."]}, "run_times": {"this_property": ["r²SCAN single point with band energies (10 atoms, 256 k-points, bands at 50 k-points): 37 s on 4 vCPUs (AMD EPYC).", "r²SCAN single point with band energies, 6 runs (10 atoms, 256 k-points): from 15 s (bands at 115 k-points) to 39 s (bands at 320 k-points) on 16 vCPUs (AMD EPYC), summing to 2.9 min.", "BoltzTraP2, band interpolation and Boltzmann transport, 4 runs (10 atoms, 10 bands): from 9 s (252 irreducible k-points) to 16 s (50 irreducible k-points) on 4 vCPUs (AMD EPYC), summing to 52 s.", "Together these used 52 vCPU-minutes."]}}